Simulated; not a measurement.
{"formula": "Ca2MnFeO5", "space_group": "Pnma", "property": "electronic permittivity and Born charges", "method": {"name": "HSE06 perturbation theory, with the ions held, on the structure from r²SCAN+U (U = 1.7 eV on Mn and 2.5 eV on Fe), in its magnetic order", "program": "dft", "known_error": "In our tests of HSE06 on 15 magnetic insulators, beside four in which it gave no value or didn't finish, the electronic permittivity was typically 6% from the measured one, and no crystal's mean error was much over 10%, except in two compounds of Eu, whose values were 20 and 51% too high."}, "notes": ["The indices and the reflectance, at normal incidence, hold well below the gap and above the vibrations, and the polarisability is by Clausius and Mossotti's relation. A single permittivity is a mean over directions, and the single index and the reflectance follow from the mean electronic permittivity. The principal indices are listed lowest first, and the birefringence is their spread.", "Tensors have x along a and y in the plane of a and b, and a Born tensor is that of the atom at its site's listed position, with a row for each direction of the field. An element's sites are numbered in the structure's order.", "The structure's stability wasn't tested in HSE06.", "The remaining notes are on the crystal's structure and ground state.", "In our tests on oxides, the gap in r²SCAN with a U missed measured ones by 0.5 eV on average, and was about as often too wide as too narrow.", "r²SCAN+U can choose the wrong magnetic order, or give one to a crystal that really has none."], "caution": "Some of these results are doubtful; see the notes after them.", "values": {"electronic_permittivity": 4.35, "refractive_index": 2.09, "principal_refractive_indices": [2.073, 2.079, 2.105], "birefringence": 0.032, "reflectance_below_the_gap": 0.124, "electronic_polarisability_Å3_per_formula_unit": 13.9, "electronic_permittivity_tensor": [[4.32, 0, 0], [0, 4.43, 0], [0, 0, 4.3]], "born_charges_e": [{"site": "Ca", "mean": 2.46, "tensor": [[2.39, -0.15, -0.14], [0, 2.49, -0.18], [-0.02, 0.07, 2.5]]}, {"site": "Mn", "mean": 3.94, "tensor": [[4.23, -0.04, 0.16], [-0.09, 3.06, 0.15], [-0.22, -0.58, 4.55]]}, {"site": "Fe", "mean": 2.72, "tensor": [[2.66, 0, 0.28], [0, 3.19, 0], [-0.14, 0, 2.32]]}, {"site": "O1", "mean": -2.02, "tensor": [[-2.59, 0, 0.57], [0, -1.5, 0], [0.5, 0, -1.98]]}, {"site": "O2", "mean": -2.24, "tensor": [[-1.72, 0.17, -0.01], [0.31, -3.05, -0.5], [0.1, -0.54, -1.94]]}, {"site": "O3", "mean": -2.54, "tensor": [[-2.82, 0, -1.24], [0.02, -1.81, 0.02], [-1.21, 0.02, -3.0]]}]}, "structure": {"cell": {"a": 5.283, "b": 15.433, "c": 5.426}, "sites": [["Ca", "8d", 0.0228, 0.1109, 0.4804], ["Mn", "4a", 0, 0, 0], ["Fe", "4c", 0.0534, 0.25, 0.9404], ["O", "4c", 0.4121, 0.25, 0.8854], ["O", "8d", 0.0288, 0.6425, 0.9319], ["O", "8d", 0.226, 0.5142, 0.2749]], "relaxed_in": "r²SCAN+U (U = 1.7 eV on Mn and 2.5 eV on Fe)", "starting_structure": "a calculated one from the Materials Project"}, "ground_state": {"method": "r²SCAN+U", "program": "dft", "energy_above_hull_meV_per_atom": 6, "magnetic_order": "antiferromagnetic"}, "notes_on_the_results": {"notes": ["Those differ slightly, which adds to the error of any difference between the runs, and can by itself fail a check.", "The field's k-mesh was a little too coarse. So HSE06's response is corrected by half of the change that PBEsol+U shows from that mesh to a converged one, since HSE06's electronic permittivity changed by about that share in our tests. Uncorrected, the mean electronic permittivity is 4.30.", "Where the gap without exact exchange is narrow or closed, as it is here, HSE06's electronic permittivity can be far off."]}, "run_times": {"this_property": ["HSE06 single point (36 atoms, 12 k-points, spin-polarised): 7.4 min on 16 vCPUs (AMD EPYC).", "HSE06 DFPT permittivity and Born charges with their ground state (36 atoms, 12 k-points, spin-polarised): 34 min on 32 vCPUs (Intel Xeon).", "PBEsol+U single point, 2 runs (36 atoms, 18 k-points, spin-polarised): 29 to 35 s each on 4 vCPUs (AMD EPYC).", "PBEsol+U single point (36 atoms, 100 k-points, spin-polarised): 35 s on 16 vCPUs (AMD EPYC).", "PBEsol+U search for the lowest filling of the orbitals (36 atoms, 9 k-points, spin-polarised, light settings): 28 s on 4 vCPUs (AMD EPYC).", "PBEsol+U single point with band energies, 2 runs (36 atoms, 100 k-points, spin-polarised): 47 s (bands at 11 k-points) and 74 s (bands at 64 k-points) on 16 vCPUs (AMD EPYC).", "PBEsol+U DFPT permittivity and Born charges with their ground state (36 atoms, 12 k-points, spin-polarised): 5.6 min on 16 vCPUs (AMD EPYC).", "PBEsol+U DFPT permittivity and Born charges with their ground state (36 atoms, 50 k-points, further k-points of its own for the field's response, spin-polarised): 4.4 min on 16 vCPUs (AMD EPYC).", "Together these used 24 vCPU-hours."]}}